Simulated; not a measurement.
{"formula": "La2Cu6P3", "space_group": "P-62m", "property": "orbital make-up of the electronic states", "method": {"name": "r²SCAN, with Löwdin's projections of the states", "program": "our DFT code", "known_error": "In our tests on 61 crystals, our DFT code and VASP agreed within 0.05 eV on a centre and 1 point on a share nine times in ten, but another choice of orbitals often changes a share by 10 to 60% of itself, and typically moves a centre by 0.1 eV, or by 0.3 for an early metal's d and 0.7 for a metal's p."}, "notes": ["Our DFT code projects the states on free atoms' orbitals, made orthogonal by Löwdin's method, and our own script averages over energy, so counts and shares are approximate.", "A shell's centre is the mean energy of the middle 80% of its filled states, over all its element's atoms, and its marks are the means around their 10% and 90% points. Its count includes its share of the bonds, so a formally empty shell has one too.", "Energies are from the Fermi level, and states are counted down to −12 eV, or −17 for La 5d and P 3p. A shell may have gaps between its marks, so its centre is a mean and needn't be a level. Weight in a distant band can pull a mark far out, and the centre too.", "Densities of states are of both spins, and are converged to about 5%, except beside narrow peaks and in dips. Those at the Fermi level are averaged over about 0.1 eV, so beside a steep edge they take in its tail.", "The rest of the states lies in shells that aren't named, such as most elements' outer s, or in no orbital, as between the atoms. Most metals' empty p shells aren't projected on, so their neighbours' counts and shares take in part of that weight.", "The d shell of La is wide enough to take in part of the neighbours' states, so its weight in the filled states and at the Fermi level can be too high.", "The f shell of La is empty in the free atom, so its count is mixed in from other states, and its weight in the filled states and at the Fermi level depends much on the projection."], "values": {"filled_shells": {"La 5d": {"electrons_per_atom": 2.4, "centre_eV": -3.16, "lower_mark_eV": null, "upper_mark_eV": -0.3}, "La 4f": {"electrons_per_atom": 0.2, "centre_eV": -2.4, "lower_mark_eV": -5.9, "upper_mark_eV": -0.3}, "Cu 3d": {"electrons_per_atom": 9.7, "centre_eV": -3.25, "lower_mark_eV": -4.6, "upper_mark_eV": -2.1}, "P 3p": {"electrons_per_atom": 4.0, "centre_eV": -3.97, "lower_mark_eV": -6.1, "upper_mark_eV": -1.1}}, "states_at_the_fermi_level_per_eV_per_atom": 0.45, "mean_states_per_eV_per_atom_in_ranges_from_the_fermi_level": {"−1.5 to 0 eV": 0.43, "−0.3 to 0 eV": 0.38, "0 to 0.3 eV": 0.57, "0 to 1.5 eV": 0.24}, "shares_at_the_fermi_level_percent": {"La 5d": 39, "P 3p": 14, "Cu 3d": 14, "La 4f": 4, "the rest": 28}, "states_at_the_fermi_level_per_eV_per_atom_of_its_element": {"La 5d": 0.97, "La 4f": 0.1, "Cu 3d": 0.11, "P 3p": 0.24}}, "structure": {"cell": {"a": 7.225, "c": 3.995}, "sites": [["La", "2c", "1/3", "2/3", 0], ["Cu", "3f", 0.1939, 0, 0], ["Cu", "3g", 0.7204, 0, 0.5], ["P", "3g", 0.3613, 0, 0.5]], "relaxed_in": "r²SCAN", "starting_structure": "a calculated one from the Alexandria database"}, "ground_state": {"method": "r²SCAN", "program": "our DFT code", "energy_above_hull_meV_per_atom": 60, "magnetic_order": "none"}, "notes_on_the_results": {"notes": ["Part of La 5d lies far down, among the s bands, which pull its lower mark down to −8.7 eV, so that isn't given as a value.", "Within 1.5 eV of the Fermi level the density of states, per eV and atom and averaged over about 0.1 eV, is highest (0.80) at −1.00 eV. It stays above half of that from −1.28 to −0.73 eV. Within 1.5 eV of the Fermi level it is lowest (0.017) at +1.05 eV."]}, "run_times": {"this_property": ["Our DFT code, r²SCAN single point with density of states (11 atoms, 324 k-points, 2,057-point k-mesh for the density of states): 31 s on 16 vCPUs (AMD EPYC)."]}}